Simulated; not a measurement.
{"formula": "Ti5AlPb2", "space_group": "I4/mcm", "property": "Bader charges", "method": {"name": "r²SCAN, with Bader's analysis of the density", "program": "our DFT code", "known_error": "In our tests on over 100 crystals, our DFT code's and VASP's mean charges of an element differed by 0.01 e in the median, and by about 0.3 e at most, in perchlorates, where our DFT code's match a calculation with all the electrons."}, "notes": ["Sites are numbered by element in the order of the structure's list, and are given only where an element's atoms differ by 0.05 e or more.", "A Bader charge is not an oxidation state: in a salt it's usually smaller, and in an alloy it also counts how the atoms share the space.", "Our own script averages the atoms' charges, and gives any maximum of the density on a bond between two like atoms of a non-metal or metalloid to those atoms.", "Electrons between the atoms, as in an electride, count as an atom's unless the density has a maximum there.", "The values leave out spin–orbit coupling.", "The remaining notes are on the crystal's structure and ground state.", "r²SCAN can give a metal moments that are too large, or that the real one lacks, and can choose the wrong order."], "caution": "The crystal's structure or ground state is in some doubt; see the notes after the results.", "values": {"mean_charges_e": {"Ti": 0.92, "Al": -1.27, "Pb": -1.66}, "charges_of_unlike_sites_e": {"Ti1": 0.77, "Ti2": 0.96}, "mean_basin_volumes_Å3": {"Ti": 13.7, "Al": 21.1, "Pb": 30.0}}, "structure": {"cell": {"a": 10.751, "c": 5.168}, "sites": [["Ti", "4b", 0, 0.5, 0.25], ["Ti", "16k", 0.0731, 0.2143, 0], ["Al", "4a", 0, 0, 0.25], ["Pb", "8h", 0.165, 0.665, 0]], "relaxed_in": "r²SCAN", "starting_structure": "a calculated one from the Materials Cloud three-dimensional crystals database, as copied in the data set Massive Atomic Diversity"}, "ground_state": {"method": "r²SCAN", "program": "our DFT code", "energy_above_hull_meV_per_atom": 0, "magnetic_order": "antiferromagnetic", "kind_of_order_is_decided_in_this_method": false}, "notes_on_the_results": {"notes": ["The remaining notes are on the crystal's structure and ground state.", "The magnetic order is undecided, since the lowest states are too close to rank with confidence."]}, "run_times": {"this_property": ["Our DFT code, r²SCAN single point with Bader charges (32 atoms, 160 k-points, spin-polarised): 92 s on 16 vCPUs (AMD EPYC)."]}}